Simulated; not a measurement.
{"formula": "Hf3Ag", "space_group": "Pm-3n", "property": "optical response and colour of a metal", "method": {"name": "r²SCAN", "program": "dft", "known_error": "In our tests on 21 metals, its reflectance near 633 nm missed the measured one by 4 percentage points in the median, but by 19 to 28 in copper, TiN and AuAl₂, and in an earlier test by 38 in VN."}, "notes": ["The spectrum is that of independent particles, without local fields or spin–orbit coupling. The free electrons' damping isn't calculated, but taken as 0.1 eV. The transitions between bands are smeared by 0.1 eV, and their lifetimes, which would smooth peaks and dips, are left out.", "A reflectance is a flat surface's at normal incidence, and the colour is that of its mirror reflection in daylight. They and ε are means over polarisations. The film is free-standing and has that mean ε, and the sunlight is AM1.5G. The sphere is far smaller than the wavelength, and a value for a range is a mean over photon energy. The dip is the lowest clear local minimum from 390 to 750 nm, and its place is only rough.", "r²SCAN puts the filled d bands of Ag too high, so any transitions from them begin too low, in a true metal by some tenths of an eV.", "The lowest plasmon is taken as the first energy at which ε₁ rises through zero with an ε₂ under 2, or under 5 if that zero is sharp. The strongest peak of energy loss can lie far higher. Over 8 eV ε₁ often grazes zero, so the plasmon can be many eV wide, and another zero could have counted. Its energy hasn't been tested against measurement."], "values": {"unscreened_plasma_energy_of_free_electrons_eV": 4.05, "lowest_plasmon_eV": 15.63, "interband_onset_eV": null, "reflectance_percent": {"450 nm": 56, "550 nm": 68, "633 nm": 68, "650 nm": 68}, "permittivity_at_633_nm": {"ε1": -13, "ε2": 27}, "dip_in_reflectance": {"wavelength_nm": 430, "reflectance_percent": 55}, "interband_ε2": {"0.5 eV": 56, "0.75 eV": 39, "1 eV": 38, "1.25 eV": 35, "1.5 eV": 41, "2 eV": 26, "3 eV": 12, "5 eV": 5.7}, "plasmonic_quality_−ε1/ε2_at_633_nm": 0.46, "colour_CIELAB": {"L*": 86, "a*": -4, "b*": 9, "C*": 10}, "sunlight_absorbed_by_an_opaque_piece_percent": 35, "daylight_through_a_10_nm_film_percent": 19, "absorption_of_a_small_sphere_in_water_um2_per_um3": {"400 to 700 nm": 16, "700 to 1350 nm": 3.6}, "mean_interband_ε2_from_800_to_2500_nm": 40}, "structure": {"cell": {"a": 5.477}, "sites": [["Hf", "6c", 0.25, 0, 0.5], ["Ag", "2a", 0, 0, 0]], "relaxed_in": "r²SCAN", "starting_structure": "a guess, made by putting other elements into a known structure and scaling its cell"}, "ground_state": {"method": "r²SCAN", "program": "dft", "energy_above_hull_meV_per_atom": 151, "magnetic_order": "none"}, "notes_on_the_results": {"notes": ["The mean ε₁ first rises through zero at 1.07 eV, but with an ε₂ of 36 that is too damped to count as a plasmon. The lowest zero that is sharp, or has little loss, is the plasmon at 15.63 eV.", "Up to 8 eV, the mean ε₂ of the transitions between bands has a local peak of 8.9 at 6.4 eV. It is already over 1 at 0.3 eV, the lowest energy that is looked at, so no onset is given. A clear window, in which it stays under 1 just above the plasmon, is looked for only where the plasmon lies under 5 eV.", "Between 0.5 and 5 eV, a small sphere of it in water absorbs with its most prominent peak at 3.86 eV, where its cross-section for each volume is 73 μm² per μm³ and ε is −2.3 + 5.4i. The sphere's plasmon needs ε₁ near −3.5 and a small ε₂."]}, "run_times": {"this_property": ["r²SCAN single point with independent-particle optics (8 atoms, 500 k-points, 177 bands, k·p interpolation between the k-points): 38 s on 4 vCPUs (AMD EPYC)."]}}